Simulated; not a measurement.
{"material": "amorphous SiO₂/largely crystalline HfO₂ with an oxide layer of V", "family": "dipole layers between amorphous silica and largely crystalline hafnia", "design": {"dopant": "V", "codopant": null, "share": 50}, "added_cations_1e14_per_cm2": {"V": 7.26}, "method": "Learned potentials made this structure. NEP89 quenched the two films, and PET-MAD relaxed them, and then, with every mass set to 25 u, melted the middle of the stack at 5000 K, held it at 3200 K for 4.5 ps, cooled it to 1400 K in 9 ps and then to 100 K, and relaxed it. r²SCAN at 500 eV (PAW, Γ point, dipole correction) then relaxed it for up to 12 steps, towards 0.12 eV/Å. Atoms tagged 0 stayed where the potentials put them, and those tagged 2 moved as one body. The undoped stacks' and crystalline oxides' values were calculated beforehand in the DFT code, with the same PAW files. A threshold shift is the vacuum step of a blank, which is the same stack with a layer of HfO₂, less this stack's.", "check_against_measurements": "This method missed its check: for six elements, differences between mean shifts were 0.32 V off, where 0.25 was allowed and predicting no change gives 0.44. That supports a large change's direction, and not its size. The other quantities are unchecked. No measured shift was compared for V.", "limits": "There is no silicon channel, gate metal or fixed charge, and the layer was put at the interface by hand. The potentials have no explicit long-range electrostatics. PET-MAD's energies favour large dipoles more than r²SCAN's do, so it probably exaggerates differences between layers. The slab's free faces can set its gap. The melt's height is fixed by an assumed volume for each oxide, which the added thickness mostly repeats.", "note": "This is one small glass. Its step scatters from glass to glass by 0.6 to 1.2 V, depending on the layer, so only the mean of many is a prediction. A state's shares are as the DFT code divides it among the atoms, and another division would give other shares.", "zero_of_the_shifts": "The blank only adds HfO₂ to HfO₂, which should shift nothing, yet its vacuum step lies 0.26 ± 0.05 V from that of the stack with no layer, for an unknown cause. So the zero of these shifts is unsure by about that much, and those from the blank were mostly more negative than the measured ones.", "threshold_shift_of_all_cells_V": {"mean": -0.254, "standard_error": 0.067, "cells": 125, "mean_from_the_stack_with_no_layer": 0.003}, "r2SCAN": {"vacuum_step_hafnia_less_silica_eV": 0.952, "slab_gap_eV": 1.079, "highest_filled_state_shares": {"O": 0.94, "Si": 0.0, "Hf": 0.05, "V": 0.01}, "lowest_empty_state_shares": {"O": 0.27, "Si": 0.02, "Hf": 0.0, "V": 0.71}, "threshold_shift_V": -1.406, "largest_force_left_eV_per_angstrom": 0.092, "dopants": {"V": {"effective_coordination_number": 3.78, "oxygen_bond_angstrom": 1.726, "share_of_its_oxygens_on_Si": 0.21, "share_of_its_oxygens_on_Hf": 0.65}}, "Si_O_Si_bridges": 44, "oxygens_on_one_Si": 8, "O_O_bonds": 0}, "structure_from_the_learned_potentials": {"cell_angstrom": [10.5, 10.5, 30.0], "elements": "O O Si Si Si O O O Si O O Si O O Si O Si O Si Si O O O O O Si O Si O O O O Si O Si Si O O Si O O O O Si O O O O O O Si O O Si O O O O O O Si O Si O Si Si O O O Si Si O O O O O O O Hf O O Hf O Hf O Hf Hf O Hf O Hf Hf O O Hf O O O Hf O O O O O O Hf O O Hf O O Hf O O Hf O Hf O Hf O Hf Hf Hf O Hf O Hf O O O Hf O O O O O O O O O Hf O O Hf O O O O V O O O V O V O V O V O V O O V O O O O O V O O", "tags": "1110001110011001101110100001111000000010001001111010111100111110101110002211112111212211122112112221222112211121111121111221221112121211221111121111111111111111111111111111", "positions_angstrom": [[8.636, 0.237, 15.8], [8.704, 0.021, 10.958], [0.624, 6.905, 10.935], [5.177, 0.056, 6.818], [10.236, 8.836, 7.204], [8.065, 0.122, 8.517], [6.619, 3.647, 12.794], [1.874, 2.164, 10.594], [4.659, 0.219, 12.464], [1.141, 4.42, 7.597], [4.697, 5.555, 5.637], [1.524, 5.241, 13.216], [0.47, 9.522, 14.992], [2.021, 5.082, 5.233], [1.091, 3.98, 6.031], [1.326, 8.219, 11.576], [4.13, 6.755, 12.729], [6.965, 6.523, 6.781], [9.38, 10.404, 9.439], [4.701, 4.02, 9.204], [1.25, 6.368, 9.511], [5.476, 10.496, 8.381], [7.834, 6.873, 9.08], [4.266, 1.364, 6.419], [8.49, 2.088, 6.788], [3.159, 6.142, 5.763], [2.283, 10.496, 5.447], [5.582, 1.134, 9.571], [0.532, 5.738, 12.027], [0.03, 1.022, 9.472], [5.476, 4.347, 10.564], [9.384, 10.019, 6.408], [2.674, 8.983, 5.961], [4.204, 9.258, 6.538], [2.622, 1.268, 6.431], [8.585, 3.684, 6.444], [8.774, 4.814, 7.625], [2.877, 6.382, 7.35], [1.682, 0.913, 9.534], [6.706, 0.15, 6.212], [2.934, 7.616, 5.079], [1.292, 8.655, 6.793], [8.345, 9.0, 13.491], [8.154, 0.487, 6.939], [1.854, 2.555, 5.853], [7.216, 8.205, 11.233], [3.191, 4.589, 9.216], [5.786, 9.686, 13.078], [7.015, 1.854, 10.088], [9.471, 7.399, 7.011], [6.369, 2.226, 13.482], [7.084, 4.106, 5.854], [7.773, 5.521, 11.324], [8.164, 1.623, 11.215], [5.055, 0.364, 10.889], [5.568, 6.121, 12.411], [10.009, 3.853, 5.598], [5.543, 4.683, 8.001], [3.83, 7.932, 11.596], [9.613, 7.406, 10.78], [8.098, 6.947, 10.651], [7.208, 2.235, 17.491], [2.662, 9.092, 11.44], [2.164, 1.002, 7.991], [6.353, 4.89, 11.79], [2.068, 5.464, 8.414], [9.373, 2.66, 11.363], [4.672, 2.388, 9.108], [4.879, 1.652, 13.183], [8.352, 6.4, 7.643], [6.032, 5.204, 6.527], [10.206, 9.215, 8.784], [9.26, 3.299, 23.276], [1.754, 10.16, 22.657], [6.646, 3.218, 19.732], [0.613, 1.188, 16.732], [1.264, 4.742, 17.272], [9.487, 6.696, 19.491], [3.197, 8.56, 23.106], [9.538, 3.322, 19.115], [7.587, 4.536, 21.425], [3.866, 6.254, 20.132], [9.839, 8.643, 24.921], [5.793, 3.582, 21.9], [1.785, 1.565, 24.582], [2.966, 1.523, 22.919], [0.358, 3.043, 17.463], [4.669, 5.475, 22.005], [5.62, 3.76, 17.943], [4.014, 3.342, 23.072], [8.572, 1.38, 23.072], [3.335, 1.369, 19.361], [5.996, 6.466, 20.26], [6.696, 4.716, 23.817], [5.83, 0.159, 22.077], [5.729, 7.639, 16.612], [9.651, 6.993, 23.035], [7.098, 7.706, 24.847], [5.822, 6.58, 23.896], [4.357, 4.719, 19.062], [9.765, 10.135, 22.781], [1.39, 3.515, 22.783], [1.866, 8.611, 24.736], [6.565, 2.121, 22.956], [2.958, 7.912, 21.206], [0.511, 6.886, 24.496], [1.608, 6.775, 22.797], [1.936, 10.182, 19.496], [9.034, 8.784, 19.213], [2.215, 5.106, 20.922], [1.778, 4.99, 24.805], [5.762, 9.111, 18.065], [7.442, 10.407, 18.294], [7.425, 1.199, 12.623], [0.501, 0.101, 20.986], [9.678, 0.287, 19.429], [8.605, 5.203, 23.037], [4.365, 2.256, 17.97], [8.048, 1.57, 19.362], [6.754, 2.077, 15.002], [0.758, 6.768, 20.794], [2.908, 5.136, 23.097], [0.397, 3.348, 24.477], [7.713, 5.428, 14.929], [8.268, 8.503, 23.442], [9.781, 1.383, 24.764], [1.215, 6.531, 16.567], [8.082, 8.727, 21.208], [9.991, 1.87, 21.424], [7.264, 10.296, 23.44], [0.776, 3.347, 20.795], [9.801, 5.174, 24.817], [4.225, 7.787, 18.753], [5.282, 8.351, 22.659], [7.25, 6.896, 22.444], [5.633, 9.405, 20.412], [3.827, 6.726, 24.157], [4.193, 10.484, 23.344], [1.654, 2.668, 19.038], [0.102, 8.651, 20.65], [8.393, 4.991, 19.664], [4.601, 1.606, 21.062], [7.508, 0.879, 21.068], [0.573, 10.233, 24.37], [3.012, 5.58, 12.635], [2.039, 1.639, 21.151], [1.256, 3.601, 13.097], [2.126, 8.673, 17.097], [4.755, 6.473, 15.853], [5.287, 4.87, 16.165], [2.362, 10.042, 10.123], [9.406, 3.672, 16.207], [10.307, 10.187, 16.269], [5.892, 10.346, 16.299], [0.654, 2.43, 11.92], [3.288, 6.443, 16.591], [8.53, 5.181, 16.274], [0.57, 1.066, 12.677], [7.402, 9.526, 12.377], [7.513, 5.027, 17.819], [7.152, 0.924, 16.337], [10.079, 5.005, 21.201], [7.2, 8.003, 19.001], [6.524, 7.933, 20.911], [4.288, 7.215, 14.259], [1.301, 5.915, 14.643], [4.04, 10.171, 18.419], [10.016, 8.93, 17.449], [3.151, 10.169, 12.578], [2.692, 8.762, 18.632], [1.817, 7.07, 19.038], [9.696, 6.433, 16.48]]}, "structure_after_r2SCAN": {"cell_angstrom": [10.5, 10.5, 30.0], "elements": "O O Si Si Si O O O Si O O Si O O Si O Si O Si Si O O O O O Si O Si O O O O Si O Si Si O O Si O O O O Si O O O O O O Si O O Si O O O O O O Si O Si O Si Si O O O Si Si O O O O O O O Hf O O Hf O Hf O Hf Hf O Hf O Hf Hf O O Hf O O O Hf O O O O O O Hf O O Hf O O Hf O O Hf O Hf O Hf O Hf Hf Hf O Hf O Hf O O O Hf O O O O O O O O O Hf O O Hf O O O O V O O O V O V O V O V O V O O V O O O O O V O O", "tags": "1110001110011001101110100001111000000010001001111010111100111110101110002211112111212211122112112221222112211121111121111221221112121211221111121111111111111111111111111111", "positions_angstrom": [[8.324, 0.31, 15.703], [8.71, 0.027, 10.966], [0.601, 6.889, 10.909], [5.177, 0.056, 6.818], [10.236, 8.836, 7.204], [8.065, 0.122, 8.517], [6.621, 3.639, 12.722], [1.846, 2.181, 10.577], [4.625, 0.207, 12.439], [1.141, 4.42, 7.597], [4.697, 5.555, 5.637], [1.491, 5.253, 13.18], [0.186, 9.641, 14.875], [2.021, 5.082, 5.233], [1.091, 3.98, 6.031], [1.316, 8.185, 11.565], [4.083, 6.779, 12.656], [6.965, 6.523, 6.781], [9.376, 10.405, 9.445], [4.701, 4.022, 9.208], [1.232, 6.384, 9.47], [5.476, 10.496, 8.381], [7.841, 6.885, 9.069], [4.266, 1.364, 6.419], [8.49, 2.088, 6.788], [3.159, 6.142, 5.763], [2.283, 10.496, 5.447], [5.576, 1.125, 9.584], [0.519, 5.664, 11.931], [0.012, 1.035, 9.431], [5.467, 4.389, 10.55], [9.384, 10.019, 6.408], [2.674, 8.983, 5.961], [4.204, 9.258, 6.538], [2.622, 1.268, 6.431], [8.585, 3.684, 6.444], [8.774, 4.814, 7.625], [2.877, 6.382, 7.35], [1.658, 0.926, 9.531], [6.706, 0.15, 6.212], [2.934, 7.616, 5.079], [1.292, 8.655, 6.793], [8.275, 8.958, 13.494], [8.154, 0.487, 6.939], [1.854, 2.555, 5.853], [7.191, 8.252, 11.185], [3.186, 4.584, 9.202], [5.752, 9.693, 13.081], [7.003, 1.833, 10.113], [9.471, 7.399, 7.011], [6.3, 2.254, 13.462], [7.084, 4.106, 5.854], [7.746, 5.562, 11.316], [8.149, 1.617, 11.251], [5.03, 0.312, 10.86], [5.528, 6.131, 12.412], [10.009, 3.853, 5.598], [5.543, 4.683, 8.001], [3.812, 7.913, 11.469], [9.599, 7.42, 10.779], [8.077, 6.985, 10.647], [7.008, 2.447, 17.4], [2.643, 9.07, 11.396], [2.164, 1.002, 7.991], [6.337, 4.921, 11.788], [2.068, 5.464, 8.414], [9.367, 2.649, 11.38], [4.681, 2.39, 9.114], [4.829, 1.673, 13.075], [8.352, 6.4, 7.643], [6.032, 5.204, 6.527], [10.206, 9.215, 8.784], [8.948, 3.493, 23.144], [1.442, 10.354, 22.525], [6.374, 3.43, 19.612], [0.295, 1.335, 16.599], [1.109, 4.817, 17.101], [9.21, 6.874, 19.361], [2.885, 8.754, 22.974], [9.279, 3.531, 18.981], [7.285, 4.745, 21.296], [3.581, 6.42, 19.985], [9.527, 8.838, 24.788], [5.499, 3.795, 21.811], [1.473, 1.759, 24.45], [2.654, 1.718, 22.787], [0.082, 3.19, 17.33], [4.361, 5.68, 21.864], [5.381, 3.909, 17.804], [3.702, 3.536, 22.94], [8.26, 1.575, 22.939], [3.042, 1.543, 19.247], [5.716, 6.672, 20.134], [6.384, 4.91, 23.684], [5.521, 0.362, 21.953], [5.551, 7.777, 16.536], [9.339, 7.188, 22.903], [6.786, 7.901, 24.715], [5.51, 6.774, 23.763], [4.128, 4.952, 18.867], [9.453, 10.329, 22.648], [1.078, 3.71, 22.65], [1.554, 8.806, 24.604], [6.264, 2.319, 22.831], [2.62, 8.096, 21.031], [0.199, 7.08, 24.364], [1.296, 6.97, 22.665], [1.612, 10.365, 19.374], [8.754, 8.92, 19.122], [1.924, 5.285, 20.775], [1.466, 5.185, 24.673], [5.439, 9.286, 17.966], [7.089, 10.659, 18.152], [7.397, 1.194, 12.65], [0.177, 0.293, 20.867], [9.36, 0.435, 19.3], [8.293, 5.398, 22.905], [4.12, 2.423, 17.887], [7.8, 1.794, 19.281], [6.557, 2.212, 14.995], [0.481, 6.951, 20.674], [2.596, 5.33, 22.964], [0.085, 3.542, 24.344], [7.5, 5.679, 14.804], [7.956, 8.697, 23.31], [9.469, 1.577, 24.632], [1.044, 6.635, 16.516], [7.766, 8.936, 21.089], [9.644, 2.075, 21.244], [6.952, 10.491, 23.308], [0.483, 3.544, 20.661], [9.489, 5.368, 24.685], [3.925, 7.974, 18.632], [4.97, 8.546, 22.526], [6.935, 7.1, 22.309], [5.306, 9.602, 20.296], [3.515, 6.921, 24.025], [3.881, 10.678, 23.212], [1.365, 2.829, 18.904], [-0.181, 8.824, 20.542], [8.103, 5.182, 19.546], [4.28, 1.793, 20.938], [7.184, 1.072, 20.938], [0.261, 10.427, 24.238], [2.979, 5.588, 12.588], [1.709, 1.826, 21.025], [1.268, 3.595, 13.119], [1.795, 8.868, 17.016], [4.581, 6.638, 15.754], [5.06, 5.019, 16.021], [2.306, 10.04, 10.103], [9.161, 3.869, 16.055], [10.019, 10.312, 16.15], [5.573, 10.494, 16.196], [0.648, 2.456, 11.93], [3.101, 6.674, 16.472], [8.312, 5.383, 16.15], [0.596, 1.077, 12.66], [7.364, 9.534, 12.387], [7.283, 5.228, 17.676], [6.892, 1.003, 16.369], [9.782, 5.195, 21.077], [6.902, 8.228, 18.894], [6.203, 8.133, 20.814], [4.169, 7.365, 14.138], [1.188, 5.984, 14.551], [3.709, 10.344, 18.302], [9.696, 9.094, 17.339], [3.128, 10.131, 12.543], [2.366, 8.944, 18.545], [1.518, 7.196, 18.855], [9.53, 6.586, 16.376]]}, "run_times": ["melt and quench of 2 cells with the learned potential PET-MAD, 64 runs (172 atoms): 2,081 to 5,936 s each on 4 vCPUs (AMD EPYC, Intel Xeon).", "r²SCAN relaxation, 128 runs (172 atoms): 104 to 733 s each on 16 vCPUs (AMD EPYC, Intel Xeon).", "HSE06 single point, 4 runs (172 atoms): 557 to 805 s each on 16 vCPUs (AMD EPYC)."]}